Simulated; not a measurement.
{"formula": "Rb2Se2", "space_group": "P-62m", "property": "relaxed structure and formation energy", "method": {"name": "r²SCAN+rVV10", "program": "dft", "known_error": "On compounds with a large volume per atom in our tests, it missed measured formation enthalpies by 0.06 eV per atom and volumes by 1.7% on average. Its competing phases and elements may have used one too. Put on one zero, their energies agreed within 0.13 meV per atom in nine of ten, but about one magnetic run in fifty ended in another state."}, "notes": ["A learned potential took the relaxation's first steps, and DFT finished it. No distortion of lower symmetry was looked for, except any that an order of spins or orbitals brings, so the crystal may be unstable against one.", "The hull is built from a list of measured and predicted phases of these elements, in the same method. Most of those were relaxed by a learned potential and then loosely by DFT, which in a few left the potential's cell as it was.", "A label such as Rb1 counts that element's sites, in the structure's order.", "The formation energy is relative to bcc Rb and trigonal Se.", "A real form can lie above another if it is made at high pressure or temperature. DFT can also misrank two forms, as r²SCAN puts rutile above anatase, and hcp Co above bcc.", "The gap in r²SCAN+rVV10 is typically 20 to 30% too narrow, by our tests."], "values": {"formation_energy_eV_per_atom": -1.104, "energy_above_hull_meV_per_atom": 14, "cohesive_energy_eV_per_atom": 2.87, "band_gap_eV": 1.18, "gap_is_direct": false, "least_direct_gap_eV": 1.5, "density_g_per_cm3": 3.58, "volume_Å3_per_atom": 38.13, "magnetic_order": "none", "dimensions_of_bonding": 3, "is_polar": false, "nearest_neighbours_Å": {"Se–Se": 2.4, "Rb–Se": 3.41}, "neighbours": {"Rb1": "6 Se (4 at 3.41 and 2 at 3.46 Å)", "Rb2": "6 Se (2 at 3.48 and 4 at 3.54 Å)", "Se1": "1 Se at 2.40 Å and 6 Rb (3 at 3.46 and 3 at 3.48 Å)", "Se2": "1 Se at 2.42 Å and 6 Rb (3 at 3.41 and 3 at 3.54 Å)"}, "lowest_mixture_of_other_formulas": [{"formula": "Rb2Se3", "space_group": "Cmc2_1", "share_of_atoms": 0.556, "formation_energy_eV_per_atom": -0.967, "structure_is_from": "the Materials Project"}, {"formula": "Rb5Se3", "space_group": "I4/m", "share_of_atoms": 0.444, "formation_energy_eV_per_atom": -1.237, "structure_is_by_analogy": true}], "energy_above_that_mixture_meV_per_atom": -17}, "structure": {"cell": {"a": 9.272, "c": 6.145}, "sites": [["Rb", "3f", 0.3134, 0, 0], ["Rb", "3g", 0.6479, 0, 0.5], ["Se", "2e", 0, 0, 0.3045], ["Se", "4h", "1/3", "2/3", 0.1969]], "relaxed_in": "r²SCAN+rVV10", "before_relaxation": {"source": "a calculated one from the Materials Project", "space_group": "P-62m", "cell": {"a": 9.356, "c": 6.242}, "sites": [["Rb", "3f", 0.3139, 0, 0], ["Rb", "3g", 0.6485, 0, 0.5], ["Se", "2e", 0, 0, 0.3073], ["Se", "4h", "1/3", "2/3", 0.194]]}}, "notes_on_the_results": {"notes": ["The crystal lies 14 meV per atom above another structure of this formula, one built by analogy with a form of RbTe, in space group Pbam. That structure has a formation energy of −1.117 eV per atom and 32.1 Å³ per atom, and is listed with 8 atoms in its primitive cell. On its own mesh of k-points, that structure's gap is 1.5 eV in r²SCAN+rVV10.", "The relaxed crystal is itself among the listed phases, one from the Materials Project, and the Materials Project or the COD lists a sample in its space group.", "No moments survive from a start with parallel spins.", "The band gap is indirect, from Γ to A. The least direct gap lies at A."]}, "run_times": {"relaxation_and_ground_state": ["r²SCAN+rVV10 single point (12 atoms, 36 k-points, spin-polarised): 35 s on 4 vCPUs (AMD EPYC).", "r²SCAN+rVV10 relaxation (12 atoms, 36 k-points, 6 steps): 40 s on 4 vCPUs (AMD EPYC).", "r²SCAN+rVV10 relaxation (12 atoms, 96 k-points, 2 steps): 10 s on 16 vCPUs (AMD EPYC).", "r²SCAN+rVV10 single point with band energies (12 atoms, 36 k-points, bands at 44 k-points): 15 s on 16 vCPUs (AMD EPYC).", "r²SCAN+rVV10 single point with band energies, 2 runs (12 atoms, 36 k-points): 15 s (bands at 6 k-points) and 17 s (bands at 12 k-points) on 4 vCPUs (AMD EPYC).", "Together these used 14 vCPU-minutes."]}}